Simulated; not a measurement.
{"formula": "BaPd2SnS4", "space_group": "C2", "property": "refractive index and optical absorption", "method": {"name": "r²SCAN by independent particles, moved to HSE06's gap, without excitons, local fields, phonons or spin–orbit coupling", "program": "dft", "known_error": "In our tests on 54 crystals with direct gaps over 1.2 eV, it missed the refractive index measured below the gap by 3% on average, while Abbe numbers were about a quarter too high, and absorption near the edge was often only half the measured."}, "notes": ["The onsets share the error of HSE06's gap. In our tests on nine compounds of Pd, Pt or Ir without moments, none an oxide, fluoride or chloride, HSE06 missed the measured gap by 0.3 eV on average, either way.", "Coordinates of k are in the reciprocal axes of the conventional cell."], "caution": "Some of these results are doubtful; see the notes after them.", "structure": {"cell": {"a": 11.508, "b": 5.301, "c": 8.024, "beta": 131.22}, "sites": [["Ba", "2a", 0, 0, 0], ["Pd", "4c", 0.1499, 0.8403, 0.5613], ["Sn", "2b", 0, 0.4112, 0.5], ["S", "4c", 0.1198, 0.5213, 0.3249], ["S", "4c", 0.1815, 0.1311, 0.8094]], "relaxed_in": "r²SCAN", "starting_structure": "a calculated one from the Alexandria database"}, "values": {"refractive_index_at_long_wavelengths": 3.17, "electronic_permittivity": 10.2, "refractive_index_at_589_nm": 2.82, "refractive_index_at_589_nm_by_polarisation": {"at 12° from a": 1.9, "at 29° from c": 3.03, "along b": 3.53}, "birefringence_at_long_wavelengths": 0.917, "birefringence_at_589_nm": 1.63, "abbe_number": null, "onset_of_direct_absorption_at_1_per_μm_eV": 1.63, "onset_above_band_gap_eV": 0.46, "onset_of_direct_absorption_at_10_per_μm_eV": 1.76, "direct_absorption_at_589_nm_per_μm": 46, "efficiency_of_an_ideal_solar_cell_0.5_μm_thick_by_direct_absorption_percent": 19.3}, "ground_state": {"method": "r²SCAN", "program": "dft", "energy_above_hull_meV_per_atom": 105, "magnetic_order": "none"}, "notes_on_the_results": {"notes": ["Every transition is moved up by 0.50 eV, which makes the least direct gap 1.62 eV, as in HSE06. The band gap in HSE06 is 1.16 eV, and without phonons nothing is absorbed between the two.", "The transition across r²SCAN's least direct gap, at a point near k = (0.51, 0, −0.17), is weak: its Kane energy 2|p|²/m is 0.78 eV, as a mean over polarisations. The first transition at that point whose mean Kane energy is 1 eV or more lies 1.24 eV higher.", "Some polarisation reaches 1 per μm at 1.62 eV, and at 1.79 eV all of them do, a spread of 0.17 eV. The first polarisation lies at 14° from a and the last at 27° from c, 89° apart.", "Up to 9 eV, the mean ε₂, smoothed by 0.1 eV, has peaks of 17 at 2.0 eV, 8.8 at 3.3 eV and 7.3 at 4.5 eV.", "Light of 589 nm lies above the direct gap, so the index there is the real part of a complex one, which we haven't tested and which can change fast with the wavelength. The mean index doesn't rise from 656 nm to 486, where it is 4.66 and 2.51, so it has no Abbe number.", "The mean indices, the absorption, its onsets and the efficiency are from n and k averaged over the three principal polarisations, whose permittivities are the eigenvalues of the complex tensor. The electronic permittivity is the mean of those eigenvalues in the static limit, and so needn't be the mean index squared. At 589 nm the three polarisations have indices of 1.91, 3.03 and 3.53, and coefficients 4πk/λ of 105, 7.3 and 24 per μm. The onsets that are given for single polarisations are for linear ones, which needn't be these. Where the polarisations differ much, a real film or powder can be far from their mean, depending on its grains' size and orientation. For the first polarisation, ε₁ is negative, and a flat face would reflect 77% of the light, so the coefficient says how fast light dies away inside the crystal, and not how much of a beam is absorbed. Strong transitions at lower photon energies push at least one polarisation's ε₁ near or below zero there. Local fields and those transitions' lifetimes would move and weaken that resonance, so the values at this wavelength are only rough.", "Sunlight (AM1.5G) offers 41.9 mA/cm² above the band gap of 1.16 eV, of which a film 500 nm thick on a mirror, with no reflection at its front, absorbs 24.5 by direct transitions. With only the radiative loss of a perfect absorber with that gap, a film's efficiency would be 19.3%. With so indirect a gap a real film also absorbs with a phonon's help, as silicon does, and could be far more efficient.", "Spin–orbit coupling, which is left out, narrows the least direct gap by 0.06 eV, and may move the onsets by as much.", "The remaining notes are on the crystal's structure and ground state.", "At its size, the gap in r²SCAN is typically 20 to 40% too narrow, by our tests, and can be under half the real one."]}, "run_times": {"this_property": ["HSE06 single point with band energies (8 atoms, 75 k-points, bands at 12 k-points): 25 s on 16 vCPUs (AMD EPYC).", "HSE06 single point (8 atoms, 75 k-points): 14 s on 16 vCPUs (AMD EPYC).", "r²SCAN single point with independent-particle optics (8 atoms, 180 k-points, 90-point k-mesh for the optics, 92 bands, k·p interpolation between the k-points): 1.9 min on 4 vCPUs (Intel Xeon).", "r²SCAN single point with independent-particle optics (8 atoms, 180 k-points, 1 k-point for the optics, 28 empty bands): 64 s on 4 vCPUs (Intel Xeon).", "Together these used 22 vCPU-minutes."]}}